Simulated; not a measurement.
{"material": "amorphous Hf₀.₆Si₀.₄O₂ on Si", "family": "amorphous insulators on silicon, germanium and other cubic channels", "design": {"channel": "Si", "host": "Hf", "guest": "Si", "share": 0.4, "nitrogen": 0}, "what": "one periodic stack of amorphous Hf₀.₆Si₀.₄O₂ and Si(001), with two interfaces", "formula": "Hf24O96Si104", "method": "A stack is periodic, with two abrupt interfaces on Si(001), and has no native oxide, interlayer, hydrogen or fixed charge. The insulator has just enough extra anions to take the electrons of the faces' cut bonds. The insulator was melted and quenched between the faces by the learned potential PET-MAD, with every mass set to 25 u, under restraints that keep the channel whole, its back bonds free of anions, the anions apart and the film unpolarised. Then r²SCAN relaxed it for up to about eight steps at one k-point, with the channel's inner planes held, and lined up the two sides by the potentials at their atoms. The insulator's edges are medians over 6 cells of the glass alone, which PET-MAD quenched and r²SCAN relaxed. They are from PBE0 with 1/ε∞ of exact exchange, in one snapshot of PET-MAD's zero-point and 300 K vibrations. The channel's edges are HSE06's at r²SCAN's lattice, with the valence edge raised as spin–orbit coupling raises r²SCAN's. The code is our DFT code, but for the channel's lattice and spin–orbit shift and the glass's ε∞, which are VASP's.", "check_against_measurements": {"summary": "This method failed its check, against internal photoemission from one group on 12 channels and photoemission from seven groups on silicon. Between channels, a change in the insulator's conduction edge over the channel's valence edge was 0.68 eV off (root mean square), where 0.5 was allowed and predicting no change gives 0.70. A change of insulator was 0.69 eV off for electrons, against 0.64, and 0.87 for holes, against 0.92. Without silica, both were about twice as far off as predicting no change. Against internal photoemission, the conduction edges of insulators other than silica lay 0.5 eV too low on silicon, on average, and 0.5 eV too high on germanium. Barriers for holes were 0.7 eV too high on average, and Al₂O₃'s and HfO₂'s on silicon 0.9 to 2.3 eV too high. Nine of the alloy channels weren't compared, SiGe among them. The channel's gap, which the barrier for electrons subtracts, is unchecked, as are the density, the permittivity and the bonds.", "properties": {}}, "caveats": ["The potential feels no long-range field, and it sets where the ions near the interface end up, and so the interface's dipole. Melting eight pairs again in r²SCAN moved their mean barriers by up to 0.7 eV, and the standard errors leave that out.", "A stack has a gap if r²SCAN gives it over 0.3 eV at its one k-point. The others are averaged in, and the mean is unsound if they are the majority.", "By our own rule, a cell is partly crystallised if its cations' strongest Bragg peak is over half a perfect crystal's. Glassy ones have 0.15 to 0.4 of it, and some lie between.", "The hybrid's gaps of these glasses can miss those of real films by about 2 eV either way. Silica's is 9.9 eV against a measured 8.9 (Afanas'ev and Stesmans, 2000)."], "against_photoemission": "This very pair wasn't compared. In the check's Hf₀.₇Si₀.₃O₂ on Si, the insulator's conduction edge over the channel's valence edge is 0.37 eV below the median of 2 series of measurements (whose values span 0.5 eV), and the barrier for holes is 1.20 eV above the median of 2 series of measurements (whose values span 0.6 eV). This design may miss by another amount.", "this_stack": {"electron_barrier_ev": 1.497, "hole_barrier_ev": 4.752, "r2scan_gap_at_one_k_point_ev": 1.094}, "mean_of_all_stacks": {"electron_barrier_ev": 1.778, "hole_barrier_ev": 4.477, "percent_with_a_gap": 100.0}, "partly_crystallised": false, "strongest_bragg_peak_of_the_cations": 0.157, "mean_atom_of_the_channel_faces": {"bonds_to_insulator_anions": 2.062, "bonds_to_insulator_cations": 0.0, "bonds_along_the_face": 0.0, "share_with_under_four_bonds": 0.0}, "largest_force_left_ev_angstrom": 0.178, "quench_ps": 14.1, "structure_from_learned_potential": {"lattice_angstrom": [[10.88, 0.0, 0.0], [0.0, 10.88, 0.0], [0.0, 0.0, 31.565]], "sites_fractional": [["Si", 0.0213, 0.0496, 0.4311], ["Si", 0.2613, 0.2355, 0.4369], ["Si", 0.9744, 0.4739, 0.4291], ["Si", 0.2499, 0.7772, 0.4336], ["Si", 0.4673, 0.9751, 0.4332], ["Si", 0.7777, 0.2628, 0.4273], ["Si", 0.4665, 0.4633, 0.4337], ["Si", 0.7767, 0.752, 0.4353], ["Si", 0.1334, 0.3706, 0.3917], ["Si", 0.3721, 0.1186, 0.3874], ["Si", 0.1151, 0.885, 0.3898], ["Si", 0.3699, 0.6265, 0.394], ["Si", 0.6194, 0.3692, 0.3903], ["Si", 0.8821, 0.1326, 0.382], ["Si", 0.6353, 0.8793, 0.3934], ["Si", 0.8652, 0.6138, 0.3864], ["Si", 0.0094, 0.2588, 0.3433], ["Si", 0.2456, 0.9974, 0.3444], ["Si", 0.9958, 0.7487, 0.3466], ["Si", 0.2497, 0.5025, 0.3472], ["Si", 0.4994, 0.2449, 0.3454], ["Si", 0.749, 0.0013, 0.3451], ["Si", 0.5037, 0.7501, 0.3491], ["Si", 0.7403, 0.493, 0.3443], ["Si", 0.125, 0.125, 0.3016], ["Si", 0.375, 0.375, 0.3016], ["Si", 0.125, 0.625, 0.3016], ["Si", 0.375, 0.875, 0.3016], ["Si", 0.625, 0.125, 0.3016], ["Si", 0.875, 0.375, 0.3016], ["Si", 0.625, 0.625, 0.3016], ["Si", 0.875, 0.875, 0.3016], ["Si", 0.0, 0.0, 0.2585], ["Si", 0.25, 0.25, 0.2585], ["Si", 0.0, 0.5, 0.2585], ["Si", 0.25, 0.75, 0.2585], ["Si", 0.5, 0.0, 0.2585], ["Si", 0.75, 0.25, 0.2585], ["Si", 0.5, 0.5, 0.2585], ["Si", 0.75, 0.75, 0.2585], ["Si", 0.125, 0.375, 0.2154], ["Si", 0.375, 0.125, 0.2154], ["Si", 0.125, 0.875, 0.2154], ["Si", 0.375, 0.625, 0.2154], ["Si", 0.625, 0.375, 0.2154], ["Si", 0.875, 0.125, 0.2154], ["Si", 0.625, 0.875, 0.2154], ["Si", 0.875, 0.625, 0.2154], ["Si", 0.0, 0.25, 0.1723], ["Si", 0.25, 0.0, 0.1723], ["Si", 0.0, 0.75, 0.1723], ["Si", 0.25, 0.5, 0.1723], ["Si", 0.5, 0.25, 0.1723], ["Si", 0.75, 0.0, 0.1723], ["Si", 0.5, 0.75, 0.1723], ["Si", 0.75, 0.5, 0.1723], ["Si", 0.125, 0.125, 0.1293], ["Si", 0.375, 0.375, 0.1293], ["Si", 0.125, 0.625, 0.1293], ["Si", 0.375, 0.875, 0.1293], ["Si", 0.625, 0.125, 0.1293], ["Si", 0.875, 0.375, 0.1293], ["Si", 0.625, 0.625, 0.1293], ["Si", 0.875, 0.875, 0.1293], ["Si", 0.9963, 0.0003, 0.0864], ["Si", 0.2571, 0.2458, 0.0849], ["Si", 0.0036, 0.4934, 0.0858], ["Si", 0.2586, 0.7465, 0.0859], ["Si", 0.5037, 0.9941, 0.0856], ["Si", 0.7508, 0.253, 0.0847], ["Si", 0.4991, 0.4999, 0.0833], ["Si", 0.7577, 0.7467, 0.086], ["Si", 0.1352, 0.3747, 0.0419], ["Si", 0.3779, 0.1122, 0.0411], ["Si", 0.125, 0.8697, 0.0476], ["Si", 0.3845, 0.6325, 0.0371], ["Si", 0.6243, 0.3731, 0.0394], ["Si", 0.8809, 0.1319, 0.0412], ["Si", 0.6406, 0.8777, 0.0428], ["Si", 0.8782, 0.6155, 0.0427], ["Si", 0.0323, 0.2307, 0.9986], ["Si", 0.2222, 0.0057, 0.0015], ["Si", 0.0309, 0.7209, 0.0048], ["Si", 0.2369, 0.5192, 0.9972], ["Si", 0.5218, 0.2174, 0.9987], ["Si", 0.7408, 0.025, 0.998], ["Si", 0.5437, 0.7416, 0.9962], ["Si", 0.7345, 0.5177, 0.9966], ["O", 0.5155, 0.9077, 0.7355], ["O", 0.4547, 0.001, 0.813], ["O", 0.9698, 0.4875, 0.7093], ["O", 0.7149, 0.6929, 0.7525], ["Hf", 0.0353, 0.6491, 0.8495], ["O", 0.7357, 0.366, 0.699], ["Si", 0.8313, 0.0989, 0.5009], ["O", 0.795, 0.4595, 0.955], ["O", 0.782, 0.1281, 0.8342], ["O", 0.9707, 0.7973, 0.9664], ["Hf", 0.6168, 0.7863, 0.7052], ["O", 0.6372, 0.729, 0.6456], ["O", 0.4343, 0.4258, 0.7601], ["O", 0.36, 0.3617, 0.4394], ["Hf", 0.6038, 0.4598, 0.858], ["Si", 0.0169, 0.6961, 0.4863], ["Si", 0.7828, 0.2624, 0.6653], ["O", 0.3682, 0.8139, 0.8789], ["Hf", 0.1741, 0.0777, 0.7852], ["O", 0.6756, 0.7421, 0.4745], ["O", 0.8055, 0.9722, 0.9542], ["O", 0.6292, 0.119, 0.9827], ["Hf", 0.997, 0.8253, 0.6829], ["O", 0.7795, 0.8837, 0.6941], ["O", 0.5567, 0.2694, 0.8383], ["Hf", 0.292, 0.3364, 0.7393], ["O", 0.152, 0.7226, 0.6999], ["Hf", 0.183, 0.3644, 0.8412], ["O", 0.1436, 0.774, 0.8721], ["O", 0.8754, 0.3681, 0.4441], ["O", 0.7496, 0.989, 0.5224], ["O", 0.9332, 0.2648, 0.6681], ["Hf", 0.4041, 0.1419, 0.8508], ["O", 0.9838, 0.7057, 0.5364], ["O", 0.2173, 0.0568, 0.8469], ["O", 0.3891, 0.2296, 0.6992], ["O", 0.5255, 0.4904, 0.4813], ["O", 0.4238, 0.5347, 0.6294], ["O", 0.4621, 0.5636, 0.8319], ["O", 0.5941, 0.0898, 0.8846], ["O", 0.1328, 0.1427, 0.4413], ["Hf", 0.8853, 0.705, 0.5889], ["Si", 0.7533, 0.7447, 0.8645], ["O", 0.8701, 0.5227, 0.5989], ["O", 0.713, 0.6023, 0.8681], ["Si", 0.418, 0.9051, 0.7746], ["O", 0.0571, 0.1089, 0.6044], ["O", 0.8788, 0.1928, 0.5362], ["O", 0.8753, 0.2688, 0.7742], ["O", 0.3221, 0.3034, 0.8848], ["Hf", 0.8228, 0.4213, 0.7505], ["O", 0.2473, 0.9255, 0.9594], ["Hf", 0.6425, 0.8487, 0.5228], ["O", 0.1297, 0.9536, 0.6594], ["O", 0.6743, 0.4737, 0.7883], ["O", 0.4773, 0.2905, 0.6256], ["O", 0.4922, 0.8321, 0.5615], ["Si", 0.5763, 0.4069, 0.5199], ["Si", 0.3877, 0.3711, 0.9267], ["O", 0.288, 0.2325, 0.8007], ["O", 0.7107, 0.7319, 0.5658], ["O", 0.9536, 0.762, 0.7431], ["O", 0.1592, 0.6771, 0.7968], ["O", 0.5248, 0.8236, 0.9532], ["Si", 0.9155, 0.8909, 0.932], ["Hf", 0.0105, 0.477, 0.6436], ["Hf", 0.2888, 0.6351, 0.6657], ["Hf", 0.9044, 0.3845, 0.9098], ["O", 0.4757, 0.044, 0.6431], ["O", 0.1576, 0.7405, 0.474], ["O", 0.4101, 0.0781, 0.5533], ["Hf", 0.5291, 0.6823, 0.6019], ["O", 0.3648, 0.8695, 0.4484], ["O", 0.9958, 0.0653, 0.7955], ["O", 0.1452, 0.3251, 0.6509], ["O", 0.9433, 0.0316, 0.4754], ["O", 0.2892, 0.453, 0.9535], ["Hf", 0.1712, 0.2667, 0.5925], ["O", 0.1578, 0.1849, 0.7306], ["O", 0.2044, 0.9219, 0.5805], ["O", 0.1301, 0.6207, 0.9847], ["O", 0.9415, 0.6762, 0.6514], ["O", 0.9547, 0.0261, 0.7], ["O", 0.0265, 0.3217, 0.863], ["Hf", 0.1016, 0.5826, 0.7452], ["Hf", 0.8404, 0.3469, 0.5671], ["Hf", 0.5225, 0.5741, 0.7692], ["O", 0.9228, 0.5684, 0.7848], ["O", 0.159, 0.5716, 0.6295], ["O", 0.9676, 0.8734, 0.6102], ["Si", 0.4307, 0.4098, 0.5999], ["O", 0.7483, 0.2912, 0.6167], ["Si", 0.6737, 0.1938, 0.8605], ["O", 0.3115, 0.1867, 0.4859], ["O", 0.6366, 0.6278, 0.9841], ["O", 0.636, 0.8307, 0.8607], ["O", 0.7431, 0.1739, 0.4676], ["Si", 0.4372, 0.146, 0.509], ["O", 0.1312, 0.1208, 0.9881], ["O", 0.1995, 0.5391, 0.8593], ["O", 0.2456, 0.5037, 0.7103], ["O", 0.0242, 0.968, 0.9106], ["O", 0.4877, 0.6524, 0.7125], ["O", 0.8524, 0.7547, 0.8226], ["O", 0.3848, 0.7719, 0.6306], ["O", 0.3086, 0.3729, 0.5745], ["O", 0.2765, 0.9438, 0.7622], ["Si", 0.8624, 0.1275, 0.7912], ["O", 0.7367, 0.1255, 0.6792], ["Si", 0.8523, 0.7017, 0.7738], ["O", 0.0097, 0.5515, 0.4722], ["Hf", 0.2057, 0.9365, 0.898], ["O", 0.448, 0.2666, 0.9567], ["O", 0.7393, 0.3188, 0.8816], ["O", 0.4994, 0.4528, 0.9084], ["Hf", 0.5158, 0.9122, 0.8995], ["O", 0.7221, 0.4123, 0.5249], ["O", 0.416, 0.7577, 0.7898], ["O", 0.1537, 0.424, 0.7798], ["O", 0.2766, 0.1414, 0.6301], ["O", 0.5092, 0.0368, 0.48], ["Hf", 0.3123, 0.6849, 0.8387], ["Hf", 0.0827, 0.1491, 0.6744], ["O", 0.0226, 0.3659, 0.583], ["Si", 0.0893, 0.9619, 0.6085], ["O", 0.9114, 0.7751, 0.46], ["Hf", 0.3791, 0.9537, 0.5978], ["O", 0.9624, 0.5481, 0.8921], ["O", 0.5275, 0.475, 0.5652], ["O", 0.85, 0.7954, 0.8989], ["O", 0.3765, 0.039, 0.9021], ["Si", 0.8065, 0.0247, 0.7081], ["O", 0.5249, 0.2665, 0.5178], ["Si", 0.4118, 0.1768, 0.6523], ["O", 0.9866, 0.2875, 0.9541], ["O", 0.7796, 0.0486, 0.7576]]}, "structure_after_r2scan": {"lattice_angstrom": [[10.88, 0.0, 0.0], [0.0, 10.88, 0.0], [0.0, 0.0, 31.565]], "sites_fractional": [["Si", 0.0231, 0.053, 0.4311], ["Si", 0.2633, 0.2336, 0.4359], ["Si", 0.9748, 0.476, 0.4287], ["Si", 0.2504, 0.7786, 0.4329], ["Si", 0.4712, 0.9702, 0.4321], ["Si", 0.7785, 0.2664, 0.427], ["Si", 0.4609, 0.464, 0.4331], ["Si", 0.7764, 0.7554, 0.4354], ["Si", 0.1333, 0.3708, 0.392], ["Si", 0.3752, 0.1163, 0.3875], ["Si", 0.1153, 0.8879, 0.3901], ["Si", 0.3677, 0.6268, 0.3936], ["Si", 0.6173, 0.3704, 0.3911], ["Si", 0.8828, 0.1349, 0.3824], ["Si", 0.638, 0.8791, 0.3927], ["Si", 0.8637, 0.6144, 0.3869], ["Si", 0.0098, 0.2601, 0.3432], ["Si", 0.2465, 0.9977, 0.3442], ["Si", 0.9959, 0.7498, 0.3468], ["Si", 0.2486, 0.5015, 0.3467], ["Si", 0.4998, 0.2448, 0.3453], ["Si", 0.7511, 0.003, 0.3448], ["Si", 0.5034, 0.7495, 0.3488], ["Si", 0.7402, 0.4928, 0.3444], ["Si", 0.125, 0.125, 0.3016], ["Si", 0.375, 0.375, 0.3016], ["Si", 0.125, 0.625, 0.3016], ["Si", 0.375, 0.875, 0.3016], ["Si", 0.625, 0.125, 0.3016], ["Si", 0.875, 0.375, 0.3016], ["Si", 0.625, 0.625, 0.3016], ["Si", 0.875, 0.875, 0.3016], ["Si", 0.0, 0.0, 0.2585], ["Si", 0.25, 0.25, 0.2585], ["Si", 0.0, 0.5, 0.2585], ["Si", 0.25, 0.75, 0.2585], ["Si", 0.5, 0.0, 0.2585], ["Si", 0.75, 0.25, 0.2585], ["Si", 0.5, 0.5, 0.2585], ["Si", 0.75, 0.75, 0.2585], ["Si", 0.125, 0.375, 0.2154], ["Si", 0.375, 0.125, 0.2154], ["Si", 0.125, 0.875, 0.2154], ["Si", 0.375, 0.625, 0.2154], ["Si", 0.625, 0.375, 0.2154], ["Si", 0.875, 0.125, 0.2154], ["Si", 0.625, 0.875, 0.2154], ["Si", 0.875, 0.625, 0.2154], ["Si", 0.0, 0.25, 0.1723], ["Si", 0.25, 0.0, 0.1723], ["Si", 0.0, 0.75, 0.1723], ["Si", 0.25, 0.5, 0.1723], ["Si", 0.5, 0.25, 0.1723], ["Si", 0.75, 0.0, 0.1723], ["Si", 0.5, 0.75, 0.1723], ["Si", 0.75, 0.5, 0.1723], ["Si", 0.125, 0.125, 0.1293], ["Si", 0.375, 0.375, 0.1293], ["Si", 0.125, 0.625, 0.1293], ["Si", 0.375, 0.875, 0.1293], ["Si", 0.625, 0.125, 0.1293], ["Si", 0.875, 0.375, 0.1293], ["Si", 0.625, 0.625, 0.1293], ["Si", 0.875, 0.875, 0.1293], ["Si", 0.9939, 0.0015, 0.0861], ["Si", 0.2541, 0.2482, 0.0848], ["Si", 0.0015, 0.495, 0.086], ["Si", 0.2546, 0.7492, 0.0857], ["Si", 0.5008, 0.9971, 0.0859], ["Si", 0.75, 0.2528, 0.0841], ["Si", 0.4989, 0.4995, 0.0833], ["Si", 0.7562, 0.7481, 0.0864], ["Si", 0.1295, 0.3753, 0.0416], ["Si", 0.3743, 0.1154, 0.0409], ["Si", 0.1199, 0.8718, 0.0462], ["Si", 0.3802, 0.632, 0.0381], ["Si", 0.6243, 0.3739, 0.0383], ["Si", 0.8767, 0.1302, 0.0395], ["Si", 0.6355, 0.8775, 0.044], ["Si", 0.8755, 0.6171, 0.0429], ["Si", 0.0254, 0.2344, 0.9973], ["Si", 0.2167, 0.0121, 0.0019], ["Si", 0.0244, 0.7219, 0.0039], ["Si", 0.2318, 0.5212, 0.9984], ["Si", 0.5183, 0.2194, 0.9984], ["Si", 0.7319, 0.0212, 0.998], ["Si", 0.537, 0.741, 0.9988], ["Si", 0.7325, 0.5228, 0.9963], ["O", 0.4587, 0.9145, 0.7316], ["O", 0.4224, 0.011, 0.8099], ["O", 0.9586, 0.4895, 0.7077], ["O", 0.6649, 0.7107, 0.7481], ["Hf", 0.9921, 0.6905, 0.8489], ["O", 0.7129, 0.3946, 0.693], ["Si", 0.8338, 0.1037, 0.5008], ["O", 0.795, 0.4753, 0.9527], ["O", 0.7551, 0.1368, 0.8303], ["O", 0.9563, 0.7847, 0.9631], ["Hf", 0.5532, 0.8039, 0.6933], ["O", 0.637, 0.6956, 0.6475], ["O", 0.412, 0.4366, 0.7611], ["O", 0.3563, 0.3621, 0.4421], ["Hf", 0.5866, 0.4728, 0.8553], ["Si", 0.0179, 0.6992, 0.4851], ["Si", 0.7584, 0.285, 0.6615], ["O", 0.3547, 0.8222, 0.8817], ["Hf", 0.1443, 0.092, 0.7884], ["O", 0.6775, 0.7557, 0.476], ["O", 0.7879, 0.9601, 0.953], ["O", 0.6211, 0.1157, 0.9813], ["Hf", 0.9883, 0.8294, 0.682], ["O", 0.6989, 0.9135, 0.6871], ["O", 0.5398, 0.2833, 0.8366], ["Hf", 0.2748, 0.3407, 0.7397], ["O", 0.1351, 0.726, 0.7026], ["Hf", 0.1738, 0.3758, 0.8426], ["O", 0.1294, 0.784, 0.8729], ["O", 0.8775, 0.3691, 0.4449], ["O", 0.7526, 0.9959, 0.5242], ["O", 0.9082, 0.2781, 0.6672], ["Hf", 0.3881, 0.1496, 0.8505], ["O", 0.9831, 0.7137, 0.5352], ["O", 0.1961, 0.0681, 0.8491], ["O", 0.3702, 0.2358, 0.6989], ["O", 0.5177, 0.4974, 0.4809], ["O", 0.4088, 0.5507, 0.6263], ["O", 0.4528, 0.5837, 0.8309], ["O", 0.572, 0.1035, 0.8827], ["O", 0.1335, 0.1457, 0.4437], ["Hf", 0.881, 0.7155, 0.5864], ["Si", 0.7319, 0.7591, 0.8621], ["O", 0.868, 0.5345, 0.5947], ["O", 0.6958, 0.6172, 0.8671], ["Si", 0.3754, 0.9135, 0.7735], ["O", 0.0549, 0.114, 0.6071], ["O", 0.8799, 0.2014, 0.5357], ["O", 0.8461, 0.2795, 0.7699], ["O", 0.3112, 0.3064, 0.886], ["Hf", 0.7969, 0.4347, 0.7463], ["O", 0.2414, 0.9298, 0.9597], ["Hf", 0.6326, 0.8675, 0.5212], ["O", 0.1183, 0.9689, 0.6649], ["O", 0.652, 0.4847, 0.7857], ["O", 0.4733, 0.3089, 0.6287], ["O", 0.4901, 0.839, 0.5643], ["Si", 0.5724, 0.4127, 0.5184], ["Si", 0.3807, 0.3752, 0.927], ["O", 0.2686, 0.242, 0.8012], ["O", 0.706, 0.7479, 0.566], ["O", 0.8978, 0.798, 0.7361], ["O", 0.1128, 0.6808, 0.7995], ["O", 0.5101, 0.8257, 0.9565], ["Si", 0.9044, 0.8885, 0.9318], ["Hf", 0.001, 0.4869, 0.6421], ["Hf", 0.2838, 0.6405, 0.6699], ["Hf", 0.8946, 0.3899, 0.9078], ["O", 0.4809, 0.0578, 0.6461], ["O", 0.159, 0.7433, 0.4738], ["O", 0.4277, 0.0809, 0.5531], ["Hf", 0.5351, 0.6847, 0.6004], ["O", 0.3673, 0.8677, 0.4486], ["O", 0.9653, 0.0753, 0.7929], ["O", 0.1329, 0.321, 0.6532], ["O", 0.9453, 0.0351, 0.476], ["O", 0.2839, 0.4553, 0.9546], ["Hf", 0.165, 0.2707, 0.5947], ["O", 0.1304, 0.193, 0.7319], ["O", 0.2122, 0.9247, 0.5881], ["O", 0.1259, 0.623, 0.9844], ["O", 0.9318, 0.6822, 0.6501], ["O", 0.9099, 0.0266, 0.6907], ["O", 0.0211, 0.3208, 0.8643], ["Hf", 0.0814, 0.5793, 0.746], ["Hf", 0.838, 0.3587, 0.5637], ["Hf", 0.5, 0.5891, 0.7681], ["O", 0.8822, 0.591, 0.7741], ["O", 0.1527, 0.5759, 0.6317], ["O", 0.9738, 0.8769, 0.6112], ["Si", 0.4232, 0.4208, 0.5996], ["O", 0.7361, 0.3097, 0.6117], ["Si", 0.6548, 0.2063, 0.8588], ["O", 0.3195, 0.1773, 0.4842], ["O", 0.6327, 0.6319, 0.984], ["O", 0.6219, 0.8517, 0.8659], ["O", 0.7442, 0.1764, 0.4675], ["Si", 0.4455, 0.1453, 0.5076], ["O", 0.1276, 0.1269, 0.9861], ["O", 0.2121, 0.5416, 0.8611], ["O", 0.2277, 0.506, 0.7105], ["O", 0.0114, 0.9735, 0.9136], ["O", 0.4391, 0.656, 0.7115], ["O", 0.815, 0.7704, 0.8165], ["O", 0.4141, 0.7927, 0.6412], ["O", 0.3011, 0.3779, 0.5757], ["O", 0.2309, 0.951, 0.7651], ["Si", 0.8322, 0.1377, 0.7867], ["O", 0.7038, 0.1552, 0.6774], ["Si", 0.806, 0.7217, 0.766], ["O", 0.0102, 0.5538, 0.4723], ["Hf", 0.1927, 0.9462, 0.8997], ["O", 0.4472, 0.272, 0.9561], ["O", 0.7282, 0.3265, 0.8799], ["O", 0.488, 0.4592, 0.9065], ["Hf", 0.4967, 0.922, 0.9051], ["O", 0.7184, 0.4235, 0.5224], ["O", 0.3758, 0.7673, 0.7893], ["O", 0.1343, 0.431, 0.7805], ["O", 0.2883, 0.148, 0.6239], ["O", 0.5169, 0.0282, 0.4806], ["Hf", 0.2876, 0.696, 0.8416], ["Hf", 0.0476, 0.1579, 0.6769], ["O", 0.017, 0.3722, 0.5846], ["Si", 0.0923, 0.9691, 0.6127], ["O", 0.9131, 0.7782, 0.4588], ["Hf", 0.3873, 0.9693, 0.5999], ["O", 0.9512, 0.5495, 0.8805], ["O", 0.5232, 0.4779, 0.5647], ["O", 0.8537, 0.8007, 0.8907], ["O", 0.3606, 0.0493, 0.9027], ["Si", 0.762, 0.0382, 0.702], ["O", 0.5279, 0.27, 0.5156], ["Si", 0.4095, 0.1885, 0.6526], ["O", 0.9745, 0.2922, 0.953], ["O", 0.7517, 0.06, 0.7527]]}, "definitions": "The barrier for holes is the channel's valence edge less the insulator's, and that for electrons is the insulator's conduction edge less the channel's. By our own rule, the glass's valence edge passes over one filled level for every 20 anions, which in oxides usually puts it 0.2 to 0.7 eV under the highest, and with nitrogen can put it further. Its conduction edge passes over up to as many empty levels that are spread over fewer than ten atoms.", "run_times": ["r²SCAN and HSE06 on the channel's crystal in our DFT code (8 atoms): 26 s on 16 vCPUs (Intel Xeon).", "melt, quench and vibrations of the glass with PET-MAD, 6 runs (105 atoms): 1,187 to 1,259 s each on 4 vCPUs (Intel Xeon).", "r²SCAN relaxation of the glass in our DFT code, 6 runs (105 atoms): 178 to 429 s each on 16 vCPUs (AMD EPYC, Intel Xeon).", "levels of the glass in our DFT code, once with HSE06 and twice with dielectric-dependent PBE0, 6 runs (105 atoms): 356 to 573 s each on 16 vCPUs (AMD EPYC, Intel Xeon).", "melt and quench of the insulator on the channel with PET-MAD, 10 runs (224 atoms): 800 to 2,045 s each on 16 vCPUs (AMD EPYC, Intel Xeon).", "r²SCAN relaxation of the stack in our DFT code, 10 runs (224 atoms): 134 to 281 s each on 16 vCPUs (AMD EPYC, Intel Xeon)."]}